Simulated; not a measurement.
{"formula": "Sr3LaAl8", "space_group": "P3m1", "property": "plasma frequency and Fermi velocity", "method": {"name": "r²SCAN", "program": "The DFT code and BoltzTraP2 26.3.1", "known_error": "In our tests on 28 metals, its plasma frequencies missed the measured ones by 13% in the median and were mostly too high, most of all in the magnets Fe and FeSn, at 1.7 and 2.6 times the measured."}, "notes": ["BoltzTraP2 interpolated the bands from 1648 irreducible k-points. The sums over the Fermi surface are at 300 K, without spin–orbit coupling. The plasma frequency is Drude's, unscreened. All electrons are taken to have one mean free path λ, which isn't calculated. Correlations that make electrons heavier are left out."], "caution": "The crystal's structure or ground state is in some doubt; see the notes after the results.", "structure": {"cell": {"a": 5.825, "c": 9.527}, "sites": [["La", "1a", 0, 0, 0], ["Sr", "1a", 0, 0, 0.3633], ["Sr", "1b", "1/3", "2/3", 0.4965], ["Sr", "1b", "1/3", "2/3", 0.8619], ["Al", "1c", "2/3", "1/3", 0.4356], ["Al", "1c", "2/3", "1/3", 0.9308], ["Al", "3d", 0.4986, 0.5014, 0.1764], ["Al", "3d", 0.8361, 0.1639, 0.6833]], "relaxed_in": "r²SCAN", "starting_structure": "a guess, made by putting other elements into a known structure and scaling its cell"}, "values": {"plasma_frequency_eV": 3.73, "rms_fermi_velocity_1e5_m_per_s": 4.96, "resistivity_times_mean_free_path_1e-16_ohm_m2": 18.8, "lowest_plasma_frequency_eV": 3.6, "highest_plasma_frequency_eV": 3.8, "resistivity_times_mean_free_path_along_best_axis_1e-16_ohm_m2": 18.1, "resistivity_times_mean_free_path_along_worst_axis_1e-16_ohm_m2": 20.3}, "ground_state": {"method": "r²SCAN", "program": "dft", "energy_above_hull_meV_per_atom": 40, "magnetic_order": "none"}, "notes_on_the_results": {"notes": ["The plasma frequency is 3.80 eV in the ab plane and 3.60 along c, with a root mean square of 3.73. On their own k-mesh, these sums have 0.51 states per eV and atom at the Fermi level.", "The resistivity times λ is 18.1 × 10⁻¹⁶ Ω m² in the ab plane and 20.3 along c, with a harmonic mean of 18.8.", "The remaining notes are on the crystal's structure and ground state.", "Another structure of this formula, one from Alexandria in space group R3m, lies 26 meV per atom below the crystal."]}, "run_times": {"this_property": ["r²SCAN single point with band energies, 9 runs (12 atoms, 196 k-points): from 6 s (bands at 94 k-points) to 94 s (bands at 1,648 k-points) on 16 vCPUs, summing to 3.9 min.", "BoltzTraP2, band interpolation and Boltzmann transport, 5 runs (12 atoms, 6 bands): from 3 s (40 irreducible k-points) to 19 s (1,648 irreducible k-points) on 4 vCPUs (AMD EPYC), summing to 37 s.", "Together these used 65 vCPU-minutes."]}}